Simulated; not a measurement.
{"formula": "NaLi3BaB6O12", "space_group": "R-3", "property": "band gap under pressure", "method": {"name": "r²SCAN, from cells of slightly less and more volume with the shape and atoms relaxed, at 0 K", "program": "dft", "known_error": "In our tests of r²SCAN on nine mostly stiff crystals without moments, the gap's dE/d ln V was on average 1.0 eV from the measured one and its dE/dP 7 meV per GPa, though a soft crystal's error per GPa can be many times that."}, "notes": ["The remaining notes are on the crystal's structure and ground state.", "The gap in r²SCAN is typically 20 to 30% too narrow, by our tests."], "values": {"gap_slope_with_pressure_meV_per_GPa": 99.6, "gap_slope_with_log_volume_eV": -6.63, "least_direct_gap_slope_with_log_volume_eV": -6.63, "hydrostatic_bulk_modulus_GPa": 66.6}, "structure": {"cell": {"a": 9.433, "c": 18.661}, "sites": [["Na", "6c", 0, 0, 0.1684], ["Li", "18f", 0.0456, 0.2737, 0.0534], ["Ba", "6c", 0, 0, 0.3512], ["B", "18f", 0.0135, 0.6082, 0.4178], ["B", "18f", 0.0229, 0.4949, 0.1617], ["O", "18f", 0.0154, 0.5135, 0.3647], ["O", "18f", 0.0198, 0.7958, 0.5371], ["O", "18f", 0.0368, 0.7976, 0.1193], ["O", "18f", 0.0785, 0.4913, 0.8952]], "relaxed_in": "r²SCAN", "starting_structure": "a calculated one from the Materials Project"}, "ground_state": {"method": "r²SCAN", "program": "dft", "energy_above_hull_meV_per_atom": 0, "band_gap_eV": 5.97, "magnetic_order": "none"}, "notes_on_the_results": {"notes": ["With 2% less and more volume (steps of 0.02 in ln V), and the shape and atoms relaxed, the pressure changes by +1.38 and −1.28 GPa, which is a bulk modulus of 66.6 GPa. Each 1% of volume changes a by 0.31% and c by 0.38%.", "The r²SCAN gap changes by +129 meV when squeezed and by −136 meV when stretched, so dE/d ln V is −6.63 eV and dE/dP is 99.6 meV per GPa.", "The gap stays direct, so the least direct gap has nearly the same slope."]}, "run_times": {"this_property": ["r²SCAN relaxation in a fixed cell, 5 runs (46 atoms, 80 k-points): from 19 s (3 steps) to 32 s (6 steps) on 16 vCPUs (AMD EPYC), summing to 2.0 min.", "r²SCAN single point with band energies, 3 runs (46 atoms, 3×3×3 k-mesh, bands at 30 k-points): 14 to 17 s each on 16 vCPUs (AMD EPYC), summing to 48 s.", "Together these used 45 vCPU-minutes."]}}